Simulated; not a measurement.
{"formula": "CsCdMn2Br8", "space_group": "P-3", "property": "magnetic ground state among collinear orders", "method": {"name": "r²SCAN+U+rVV10 (U = 1.7 eV on Mn)", "program": "dft", "known_error": "On oxides and halides with a U in our tests, it told rightly whether a magnet has a net moment or is an antiferromagnet in 158 of 184, missed measured ordered moments by 0.3 μB on average, and gave an order to 10 of 11 that really have none. Its competing phases and elements may have used any of our builds. Put on one zero, their energies agreed within 0.13 meV per atom in nine of ten, but about one magnetic run in fifty ended in another state."}, "notes": ["The moments are spins alone, and a site's is that within a sphere whose radius is about 0.4 of its atom's shortest bond.", "A label such as Br1 counts that element's sites, in the structure's order.", "The polarisation is averaged over about 0.1 eV."], "caution": "Some of these results are doubtful; see the notes after them.", "values": {"magnetic_order": "ferromagnetic", "kind_of_order_is_decided_in_this_method": true, "net_moment_μB_per_formula_unit": 9.0, "magnetisation_T": 0.28, "site_moments_μB": {"Mn": 4.28, "Br1": -0.08}, "spin_polarisation_at_fermi_level_percent": 100, "whole_band_gap_of_the_insulating_spin_eV": 4.0, "list_of_orders": [{"order": "parallel spins", "energy_meV_per_magnetic_atom": 0}, {"order": "spins opposed in 1/6 of the Mn–Mn pairs at 5.99 Å and 1/3 at 6.30 Å", "energy_meV_per_magnetic_atom": 25}, {"order": "spins opposed in all of the Mn–Mn pairs at 5.99 Å and none at 6.30 Å", "energy_meV_per_magnetic_atom": 25}, {"order": "spins opposed in 2/3 of the Mn–Mn pairs at 5.99 Å and 1/3 at 6.30 Å", "energy_meV_per_magnetic_atom": 32}]}, "structure": {"cell": {"a": 6.778, "c": 9.469}, "sites": [["Cs", "1a", 0, 0, 0], ["Cd", "1b", 0, 0, 0.5], ["Mn", "2d", "1/3", "2/3", 0.2606], ["Br", "2d", "1/3", "2/3", 0.0023], ["Br", "6g", 0.0245, 0.3406, 0.6711]], "relaxed_in": "r²SCAN+U+rVV10 (U = 1.7 eV on Mn)", "starting_structure": "a calculated one from the Alexandria database"}, "ground_state": {"method": "r²SCAN+U+rVV10", "program": "dft", "energy_above_hull_meV_per_atom": 103}, "notes_on_the_results": {"notes": ["By their coarse meshes of k-points, the list's energies can be several meV off.", "This is the lowest state found from 11 collinear starts. The list's distances and energies, per Mn, are from rougher runs with fewer k-points, on the structure relaxed from parallel spins. With the two compared states relaxed and with the full k-points, the best other state (spins opposed in all of the pairs at 5.99 Å and none at 6.30 Å) lies 21 meV per Mn higher. The list leaves out further states, from +33 up.", "The Mn ions lie on a symmetry axis and, by a rough count from the net moment, may have their d level partly filled. Uniform strains that split it led to no clearly lower state, but no run started from a Jahn–Teller distortion that alternates from ion to ion. So r²SCAN+U+rVV10 could have missed a gap that needs such a distortion, or an order of the orbitals or charges.", "The electrons with a U may settle in several states, and this is the lowest that a search found in this cell.", "The ground state's Fermi level lies about 0.2 eV below a gap of about 3.3 eV, with 1 hole between them for every 12 atoms. It is a half-metal, with its gap in the minority spin.", "The crystal comes out as a metal with its U, which suits insulators: a U favours moments, and an order of charges or orbitals that would open a gap can be missed."]}}